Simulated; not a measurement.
{"formula": "K2SiO2(NH2)2", "space_group": "P2_1/c", "property": "effective masses", "method": {"name": "r²SCAN without spin–orbit coupling or phonons, as the bare bands' conductivity masses, averaged over each edge's carriers at 300 K", "program": "The DFT code and BoltzTraP2 26.3.1", "known_error": "We have no test on bands as narrow as its holes', whose masses depend strongly on the functional, and whose real carriers often hop as small polarons, while in our tests the electrons' masses of 12 semiconductors were 8% off HSE06's."}, "notes": ["A carrier's mass is the harmonic mean over directions.", "The distance to the next band is the least at one k-point, among the states within 0.1 eV of the edge.", "Coordinates of k are in the reciprocal axes of the conventional cell.", "The remaining notes are on the crystal's structure and ground state.", "The gap in r²SCAN is typically 20 to 30% too narrow, by our tests."], "values": {"electron_mass_mₑ": 0.49, "electron_masses_by_direction_mₑ": {"at 6° from [10−1]": 0.5, "across that direction": 0.48}, "electron_density_of_states_mass_mₑ": 0.48, "effective_density_of_conduction_states_at_300_K_per_cm3": 8.4e+18, "conduction_bottom_at": "Γ", "distance_to_the_next_conduction_band_eV": 1.47, "hole_mass_mₑ": 16, "hole_masses_by_direction_mₑ": {"at 11° from [101]": 12, "along b": 17, "at 4° from [10−1]": 23}, "hole_density_of_states_mass_mₑ": 17, "effective_density_of_valence_states_at_300_K_per_cm3": 1.8e+21, "valence_top_at": "near k = (0.25, 0, 0.28)", "distance_to_the_next_valence_band_eV": 0.0}, "structure": {"cell": {"a": 6.621, "b": 9.942, "c": 7.582, "beta": 90.99}, "sites": [["K", "4e", 0.1523, 0.0647, 0.3403], ["K", "4e", 0.163, 0.6941, 0.5241], ["Si", "4e", 0.2885, 0.0768, 0.7543], ["O", "4e", 0.1016, 0.1661, 0.6816], ["O", "4e", 0.2803, 0.5792, 0.2001], ["N", "4e", 0.2857, 0.0951, 0.9863], ["N", "4e", 0.4734, 0.6384, 0.813], ["H", "4e", 0.246, 0.1878, 0.0327], ["H", "4e", 0.4124, 0.0687, 0.0552], ["H", "4e", 0.4449, 0.6219, 0.9432], ["H", "4e", 0.4483, 0.7378, 0.7872]], "relaxed_in": "r²SCAN", "starting_structure": "a calculated one from the Materials Project"}, "ground_state": {"method": "r²SCAN", "program": "dft", "energy_above_hull_meV_per_atom": 0, "magnetic_order": "none"}, "notes_on_the_results": {"notes": ["The valence band comes within 0.02 eV of its top at Γ too."]}, "run_times": {"this_property": ["r²SCAN single point with band energies, 6 runs (44 atoms, 24 k-points): from 8 s (bands at 1 k-point) to 50 s (bands at 185 k-points) on 16 vCPUs (AMD EPYC), summing to 3.1 min.", "BoltzTraP2, band interpolation and Boltzmann transport (44 atoms, 7 bands, 448 irreducible k-points): 4 s on 4 vCPUs (AMD EPYC).", "Together these used 50 vCPU-minutes."]}}